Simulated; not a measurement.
{"formula": "RhPd3Sb2", "space_group": "C2/m", "property": "Mössbauer parameters", "of": {"nucleus": "121Sb"}, "method": {"name": "r²SCAN", "program": "dft", "known_error": "In our tests its isomer shifts missed 16 measured ones by 0.5 mm/s on average, and its quadrupole couplings missed 83 measured ones of various elements, three of them Sb's, by 10% in the median."}, "notes": ["The parameters are for atoms at rest. Velocities are for the γ ray of 37.13 keV. The coupling is eQVzz, for the ground level's tabulated quadrupole moment Q of −543 mb (Stone, IAEA, INDC(NDS)-0833, 2021).", "The isomer shift is against InSb, from the density at the nucleus by a straight line that is fitted to the measured shifts of 16 sites. In our tests that line put InSb itself at +0.47 mm/s, and not at zero. How well it ranks similar crystals hasn't been tested.", "Spin–orbit coupling is left out, which can move the gradients at and beside Sb. In our tests it moved some heavy elements' by next to nothing, and Bi's in Bi₂Se₃ by over half.", "Where the asymmetry is near 1, the signs and Vzz's axis say little."], "values": {"sites": {"Sb": {"isomer_shift_mm_per_s": 0.41, "quadrupole_coupling_mm_per_s": 4.71, "Vzz_1e21_V_per_m2": -10.7, "asymmetry": 0.96, "Vzz_axis": "towards a neighbouring Pd"}}}, "structure": {"cell": {"a": 13.11, "b": 3.885, "c": 4.161, "beta": 99.57}, "sites": [["Rh", "2a", 0, 0, 0], ["Pd", "2d", 0, 0.5, 0.5], ["Pd", "4i", 0.163, 0, 0.6071], ["Sb", "4i", 0.3572, 0, 0.9099]], "relaxed_in": "r²SCAN", "starting_structure": "a calculated one from the Alexandria database"}, "ground_state": {"method": "r²SCAN", "program": "dft", "energy_above_hull_meV_per_atom": 115, "magnetic_order": "none"}, "notes_on_the_results": {"notes": ["By Löwdin's projections, Sb's valence shell holds 1.63 s and 3.22 p electrons, of which the p orbital along the axis of Vzz holds 1.13 electrons, and the two across it 1.05 each on average. These counts move charge from anions to cations, so they compare only between sites with like neighbours, and to about 0.03 electron. In our tests an imbalance of under 0.2 electron followed the gradient poorly. In a few test crystals an s electron was worth about −19 mm/s of shift, and a p electron +1."]}, "run_times": {"this_property": ["r²SCAN single point with electric field gradients, 2 runs (6 atoms): 21 s (1,875 k-points) and 68 s (4,200 k-points) on 16 vCPUs (Intel Xeon).", "r²SCAN single point (6 atoms, 972 k-points): 65 s on 4 vCPUs (Intel Xeon).", "Together these used 28 vCPU-minutes."]}}